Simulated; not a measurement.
{"formula": "SrZn2F6", "space_group": "C2/m", "property": "electronic permittivity and Born charges", "method": {"name": "HSE06 perturbation theory, with the ions held, on the structure from r²SCAN", "program": "dft", "known_error": "In our tests of HSE06 on 19 crystals without moments, the electronic permittivity was typically 2% from the measured one, and at worst 35% too low."}, "notes": ["The indices and the reflectance, at normal incidence, hold well below the gap and above the vibrations, and the polarisability is by Clausius and Mossotti's relation. A single permittivity is a mean over directions, and the single index and the reflectance follow from the mean electronic permittivity. The principal indices are listed lowest first, and the birefringence is their spread.", "Tensors have x along a and y in the plane of a and b, and a Born tensor is that of the atom at its site's listed position, with a row for each direction of the field. An element's sites are numbered in the structure's order.", "The structure's stability wasn't tested in HSE06.", "The remaining notes are on the crystal's structure and ground state.", "The gap of a halide in r²SCAN is typically 25 to 35% too narrow, by our tests."], "caution": "The crystal's structure or ground state is in some doubt; see the notes after the results.", "values": {"electronic_permittivity": 2.07, "refractive_index": 1.44, "principal_refractive_indices": [1.429, 1.443, 1.447], "birefringence": 0.018, "reflectance_below_the_gap": 0.032, "electronic_polarisability_Å3_per_formula_unit": 8.28, "electronic_permittivity_tensor": [[2.05, 0, 0.02], [0, 2.09, 0], [0.02, 0, 2.07]], "born_charges_e": [{"site": "Sr", "mean": 2.42, "tensor": [[2.11, 0, -0.07], [0, 2.55, 0], [0.02, 0, 2.61]]}, {"site": "Zn", "mean": 2.2, "tensor": [[2.27, 0, 0.09], [0, 2.21, 0], [0.04, 0, 2.11]]}, {"site": "F1", "mean": -1.12, "tensor": [[-1.39, 0, 0.11], [0, -0.67, 0], [0.13, 0, -1.31]]}, {"site": "F2", "mean": -1.15, "tensor": [[-1.0, 0, 0.1], [0, -1.58, 0], [0.12, 0, -0.86]]}, {"site": "F3", "mean": -1.14, "tensor": [[-0.93, 0, -0.27], [0, -1.23, 0], [-0.3, 0, -1.25]]}]}, "structure": {"cell": {"a": 10.188, "b": 4.01, "c": 7.389, "beta": 119.24}, "sites": [["Sr", "2a", 0, 0, 0], ["Zn", "4i", 0.1731, 0, 0.5931], ["F", "4i", 0.0175, 0, 0.6844], ["F", "4i", 0.2855, 0, 0.4154], ["F", "4i", 0.3422, 0, 0.877]], "relaxed_in": "r²SCAN", "starting_structure": "a calculated one from the Alexandria database"}, "ground_state": {"method": "r²SCAN", "program": "dft", "energy_above_hull_meV_per_atom": 28, "magnetic_order": "none"}, "notes_on_the_results": {"notes": ["The remaining notes are on the crystal's structure and ground state.", "Another structure of this formula, one from Alexandria in space group P-31m, lies 16 meV per atom below the crystal."]}, "run_times": {"this_property": ["HSE06 single point (9 atoms, 24 k-points): 9 s on 16 vCPUs (Intel Xeon).", "HSE06 DFPT permittivity and Born charges with their ground state (9 atoms, 24 k-points, further k-points of its own for the field's response): 44 s on 16 vCPUs (Intel Xeon).", "Together these used 14 vCPU-minutes."]}}